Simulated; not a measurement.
{"step": "CH3C(CH2)NH2* → CH2C(CH2)NH2* + H*", "face": "NiSi(010)", "about": "Part of a network of reactions for the thermal atomic layer deposition of NiSi on itself. The slab was cut from the crystal at rev-vdW-DF2's lattice (a = 5.156, b = 3.364, c = 5.600 Å), and is 6.7 Å thick, with its lowest 40% of atoms held and Ni and Si outermost. In rev-vdW-DF2 its surface energy is 16% above that of the lowest face that was tried, (111), at chemical potentials midway between those of the film's equilibria with its two neighbouring solids. In rev-vdW-DF2's tests of this slab with Cl, CO and an adatom, a finer k-mesh than the energies' moved an energy of adsorption by up to 0.01 eV (0.9%), a wider cell (where the site was the same) by 0.05 eV (3.9%), and more held layers by 0.03 eV (2.3%), where the percentages are of those energies' mean size. Large adsorbates in the wide cell also shift the top atoms sideways, by up to 0.5 Å, which those tests don't cover. ", "method": "Plane-wave PAW DFT in our DFT code. rev-vdW-DF2 made the structures and vibrations, from starts that learned potentials proposed, and r²SCAN+rVV10, optB88-vdW and RPBE are single points on those structures. optB88-vdW is close kin to rev-vdW-DF2, so their agreement shows little, and RPBE has no dispersion, so it binds large fragments too weakly. A star marks what is adsorbed. Each fragment is alone in its cell on a clean face, where a film that grows is crowded and rough. Energies are electronic, with no zero-point energy unless they say so. The slab is Ni40Si40, with its lowest 32 atoms held, in a cell of 1.16 nm² by 25 Å, with a dipole correction. Its k-mesh is 2×2 shifted for structures and 3×3 shifted for energies, which are extrapolated from a Gaussian smearing of 0.2 eV. Each energy had a search for lower electronic states. rev-vdW-DF2's also tested for a magnet, and the other methods have spin only where it found one. Wavenumbers are with the slab held still, so by the reduced mass the stretch of a bond to one of its atoms is too low, by up to about half where that atom is much the lighter. Reactants and products are each at their lowest found, and apart, from runs that aren't among those timed here. Free molecules and solids were relaxed in rev-vdW-DF2 too, in cells and meshes of their own, and each method has one cutoff for them and the slab. Atoms count as bonded within 1.22 times the sum of their covalent radii plus 0.1 Å, and hollows of different stacking aren't told apart.", "search": "The learned potential PET-MAD began 18 scans and 40 guesses with the bonds half made, and refined the lowest, which it also tried at 24 other places. Another learned potential climbed from 32 copies of the lowest tops. DFT tried 3 of the lowest paths, and a lower one may exist. Moves between sites and conformers are taken to be faster than the step. One calculator jumped between all these structures, which is the likely cause of any warning on its trajectory's energy.", "known_errors": ["Against 15 barriers of small molecules on Ru, Rh, Ir and NiAl, derived from measurements (three are those of functionals that match molecular beams, one of them RPBE), the mean absolute error was 0.41 eV (46% of the mean size) in rev-vdW-DF2, 0.50 (55%) in r²SCAN+rVV10, 0.35 (39%) in optB88-vdW and 0.16 (18%) in RPBE. On average rev-vdW-DF2 put the 7 from the gas 0.56 eV (77%) too low, the 5 splittings on the surface 0.29 eV (31%) too low and the 3 recombinations 0.28 eV (22%) too high. In rev-vdW-DF2, 29 differences between them of over 0.2 eV (0.87 on average) were 58% off, and 86% had the right sign. So rev-vdW-DF2 missed our pass mark (0.2 eV and 25%, with differences under 50% off and 85% right in sign). RPBE met it. Trends between faces are barely tested. No measured case had a halogen, a precursor or a large ligand, or was on Mo or a silicide.", "A random 162 steps were searched again on PET-MAD alone, about three times as hard and from another seed. In rev-vdW-DF2 its top was over 0.1 eV lower (about 14% of a typical barrier) in 24, and that much higher in 11. Only 10 of the lower ones were converged saddles that lead to the products, and those were at most 0.5 eV lower.", "As a test of the program alone, VASP made r²SCAN+rVV10 single points on the same structures for 1099 steps of smaller fragments without spin. Its barriers differed from our DFT code's by a mean 0.004 eV (0.6% of their mean size), and by at most 0.03."], "outcome": "The top is a saddle that was converged on DFT's forces, with a negative curvature along its mode. DFT relaxations from its two sides gave the structures before and after it. Those could stop at 0.05 eV/Å, so either may be a shelf and no true minimum.", "top_above_the_reactants_eV": {"rev-vdW-DF2": 1.53, "r²SCAN+rVV10": 1.67, "optB88-vdW": 1.52, "RPBE": 1.38, "range": "0.29 eV, 19% of their mean size (0.15 eV without RPBE)"}, "top_above_the_free_molecule_eV": {"rev-vdW-DF2": -0.88, "r²SCAN+rVV10": -1.15, "optB88-vdW": -0.85, "RPBE": 0.17, "range": "1.32 eV, 173% of their mean size (0.30 eV without RPBE)", "signs": "differ, but only by RPBE's"}, "reaction_energy_eV": {"rev-vdW-DF2": 0.26, "r²SCAN+rVV10": 0.17, "optB88-vdW": 0.24, "RPBE": 0.23, "range": "0.09 eV, 40% of their mean size (0.09 eV without RPBE)", "signs": "agree"}, "rates": {"about": "By transition-state theory, at kT/h over the highest in free energy of the top and the two sides, with no tunnelling, diffusion or count of equivalent paths. Where two fragments meet, a constant is per site, and is to be multiplied by both coverages. The adsorbate's atoms vibrate harmonically on a rigid slab, with imaginary modes and those under 50 cm⁻¹ raised to that, which understates the entropy of what is loosely bound.", "°C": [200, 300, 400], "forward": {"rev-vdW-DF2_zero_point_change_to_the_top_eV": -0.17, "rev-vdW-DF2_prefactor_over_the_top_at_300_°C_per_s": "2.6e+13", "log10_rate_constant_per_s": {"rev-vdW-DF2": [-1.2, 1.4, 3.3], "r²SCAN+rVV10": [-2.7, 0.2, 2.3], "optB88-vdW": [-1.1, 1.5, 3.3], "RPBE": [0.4, 2.8, 4.4], "range": [3.1, 2.6, 2.1], "range_without_RPBE": [1.6, 1.3, 1.0]}}, "backward": {"rev-vdW-DF2_zero_point_change_to_the_top_eV": -0.06, "rev-vdW-DF2_prefactor_over_the_top_at_300_°C_per_s": "8.2e+12", "log10_rate_constant_per_s": {"rev-vdW-DF2": [0.0, 2.3, 3.9], "r²SCAN+rVV10": [-2.4, 0.3, 2.2], "optB88-vdW": [-0.1, 2.2, 3.8], "RPBE": [1.3, 3.3, 4.8], "range": [3.7, 3.0, 2.6], "range_without_RPBE": [2.4, 2.0, 1.7]}}, "from_the_gas": {"about": "Of an ideal gas that is trapped at every collision, and then either leaves or takes this step, on 15 sites a nm².", "collisions_per_site_and_s_at_10_Pa": [11000.0, 9700.0, 9000.0], "log10_chance_per_collision": {"rev-vdW-DF2": [0.0, 0.0, 0.0], "r²SCAN+rVV10": [0.0, 0.0, 0.0], "optB88-vdW": [0.0, 0.0, 0.0], "RPBE": [-6.7, -6.5, -6.3], "range": [6.7, 6.5, 6.3], "range_without_RPBE": [0.0, 0.0, 0.0]}}}, "in_rev-vdW-DF2": {"apart": {"CH3C(CH2)NH2*": "C to 1 Si (×2); N to 1 Ni", "CH2C(CH2)NH2*": "C to 1 Si (×2)", "H*": "H to 1 Si"}, "along_the_path": {"before": {"eV_against_the_top_on_the_structures_mesh": -0.45, "parting_C5–H8_Å": 1.12, "bonded": "C to 1 Si"}, "top": {"eV_against_the_top_on_the_structures_mesh": 0.0, "parting_C5–H8_Å": 1.41, "bonded": "C to 1 Si; H to 1 Si; N to 1 Ni"}, "after": {"eV_against_the_top_on_the_structures_mesh": -0.43, "parting_C5–H8_Å": 2.56, "bonded": "C to 1 Si; H to 1 Si; N to 1 Ni"}}, "at_the_top": {"bonds_to_the_slab_Å": {"C1–Si(s)": [1.99], "H8–Si(s)": [1.71], "N9–Ni(s)": [2.16]}, "own_bonds_Å": {"C1–C4": 1.47, "C4–C5": 1.39, "C4–N9": 1.41}, "bader_charge_e": -0.56, "bader_charges_e": {"C1": -0.54, "C4": 0.33, "C5": -0.05, "N9": -1.05}, "work_function_eV": {"clean": 5.01, "with_it": 4.0}, "d_band_centre_of_the_bonded_atoms_when_clean_eV": -1.77, "largest_move_of_a_slab_atom_Å": 0.25, "wavenumbers_cm-1": "825i 99 121 130 241 313 349 422 466 538 564 602 722 797 865 914 966 1021 1036 1078 1093 1184 1310 1382 1415 1539 1583 2947 3025 3032 3113 3370 3461", "structure_Å": "C1 0.00 0.00 1.99; H2 0.61 -0.86 2.32; H3 -1.06 -0.21 2.19; C4 0.41 1.30 2.54; C5 -0.53 2.27 2.86; H6 -0.19 3.25 3.21; H7 -1.48 1.93 3.28; H8 -1.06 2.61 1.60; N9 1.73 1.70 2.22; H10 2.44 0.99 2.37; H11 2.01 2.59 2.66; Si(s) 0.41 0.15 0.04; Si(s) -1.76 2.78 0.05; Ni(s) 1.98 1.90 0.08"}}, "notes": ["No barrier was sought between the gas and its adsorbed state."], "run_times": ["a search for a fragment's poses with the learned potential PET-MAD (91 atoms): 496 s on 16 vCPUs (AMD EPYC).", "a search for a step's saddles with the learned potential PET-MAD (91 atoms): 1,353 s on 16 vCPUs (Intel Xeon).", "rev-vdW-DF2 search for a saddle and its ends in our DFT code, with the learned potential PET-MAD choosing the steps (91 atoms): 1,386 s on 16 vCPUs (Intel Xeon).", "rev-vdW-DF2 relaxation of a slab in our DFT code (80 atoms): 40 s on 16 vCPUs (Intel Xeon).", "rev-vdW-DF2 single point on a slab in our DFT code, with a search for lower electronic states, 3 runs (80 to 91 atoms): 38 to 545 s each on 16 vCPUs (AMD EPYC, Intel Xeon).", "r²SCAN+rVV10 single point on a slab in our DFT code, with a search for lower electronic states, 2 runs (80 to 91 atoms): 152 to 477 s each on 16 vCPUs (AMD EPYC, Intel Xeon).", "optB88-vdW single point on a slab in our DFT code, with a search for lower electronic states, 2 runs (80 to 91 atoms): 35 to 82 s each on 16 vCPUs (AMD EPYC).", "RPBE single point on a slab in our DFT code, with a search for lower electronic states, 2 runs (80 to 91 atoms): 28 to 95 s each on 16 vCPUs (AMD EPYC, Intel Xeon).", "searches for saddles and their ends with a learned potential, and not DFT (91 atoms): 17 s on one shared H100.", "rev-vdW-DF2 force constants of an adsorbate by finite differences in our DFT code, 2 runs (91 atoms): 1,121 to 1,268 s each on 16 vCPUs (Intel Xeon)."]}